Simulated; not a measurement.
{"formula": "RbBa2CeBr8", "space_group": "P2/m", "property": "band gap", "method": {"name": "HSE06, without phonons or spin–orbit coupling", "program": "dft", "known_error": "We have no test on such magnets, and in our tests on 44 magnetic insulators of 3d metals HSE06 missed the measured gap by 0.7 eV on average."}, "notes": ["Coordinates of k are in the reciprocal axes of the conventional cell.", "The remaining notes are on the crystal's structure and ground state.", "r²SCAN+U can choose the wrong magnetic order, or give one to a crystal that really has none."], "caution": "The crystal's structure or ground state is in some doubt; see the notes after the results.", "values": {"band_gap_eV": 4.84, "gap_type": "direct", "valence_top_at": "zone-boundary point k = (0.5, 0.5, 0)", "conduction_bottom_at": "zone-boundary point k = (0.5, 0.5, 0)", "least_direct_gap_eV": 4.84, "sizes_of_the_largest_moments_within_atomic_spheres_μB": {"Ce": 0.99}}, "structure": {"cell": {"a": 7.237, "b": 9.956, "c": 7.139, "beta": 90.71}, "sites": [["Rb", "1a", 0, 0, 0], ["Ba", "2l", 0.5, 0.249, 0.5], ["Ce", "1b", 0, 0.5, 0], ["Br", "2m", 0.254, 0, 0.3868], ["Br", "2n", 0.2382, 0.5, 0.3432], ["Br", "4o", 0.2384, 0.2868, 0.8624]], "relaxed_in": "r²SCAN+U (U = 1 eV on Ce)", "starting_structure": "a calculated one from the Alexandria database"}, "ground_state": {"method": "r²SCAN+U", "program": "dft", "energy_above_hull_meV_per_atom": 80, "band_gap_eV": 2.13, "magnetic_order": "ferromagnetic", "kind_of_order_is_decided_in_this_method": false}, "notes_on_the_results": {"notes": ["Both edges belong to the majority spin.", "The valence bands are as high at Γ, to within 0.01 eV.", "The conduction bands are as low at the zone-boundary point k = (0, 0.5, 0.5), to within 0.01 eV.", "HSE06 was started in more than one way, since it can stay in whichever state of an open shell it begins with.", "The run that is given began from a filling of the orbitals that a search in PBEsol+U had found, with a U on the d or f orbitals in its semilocal first stage alone.", "It ends 14 meV per atom below the state that HSE06 reaches from r²SCAN+U's moments alone, on the same structure.", "The remaining notes are on the crystal's structure and ground state.", "Started from a learned potential's guess instead, DFT relaxes the crystal into another form, with space group Pmmm and 37.31 Å³ per atom, which is 29 meV per atom lower, and which the energy above the hull doesn't count.", "The magnetic order is undecided, since the lowest states are too close to rank with confidence. The spins lie 7.1 Å or more apart and hardly couple, so they would be paramagnetic at all but the lowest temperatures."]}, "run_times": {"this_property": ["HSE06 single point with band energies (12 atoms, 16 k-points, bands at 4 k-points, spin-polarised): 11 min on 16 vCPUs (Intel Xeon).", "HSE06 single point with band energies (12 atoms, 16 k-points, bands at 4 k-points, spin-polarised): 6.6 min on 32 vCPUs (Intel Xeon).", "PBEsol+U single point (12 atoms, 4 k-points, spin-polarised): 22 s on 4 vCPUs (Intel Xeon).", "PBEsol+U single point (12 atoms, 4 k-points, spin-polarised): 8 s on 16 vCPUs (Intel Xeon).", "PBEsol+U search for the lowest filling of the orbitals (12 atoms, 4 k-points, spin-polarised, light settings): 43 s on 4 vCPUs (Intel Xeon).", "Together these used 6.5 vCPU-hours."]}}